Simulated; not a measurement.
{"formula": "Fr2TlCoF6", "space_group": "Immm", "property": "effective masses", "method": {"name": "r²SCAN+U without spin–orbit coupling or phonons, as the bare bands' conductivity masses, averaged over each edge's carriers at 300 K", "program": "The DFT code and BoltzTraP2 26.3.1", "known_error": "We have no test on magnets or on bands as narrow as its electrons', whose masses depend strongly on the functional and the U, and whose real carriers often hop as small polarons."}, "notes": ["A carrier's mass is the harmonic mean over directions.", "The distance to the next band is the least at one k-point, among the states within 0.1 eV of the edge.", "The masses are averaged over magnetic domains.", "Spin–orbit coupling on its heavy atoms can change the masses markedly.", "The moments are held in their order, which a real crystal may have lost at 300 K. Another order, even of nearly the same energy, can halve or double a heavy mass.", "Values are capped at 50 mₑ. A heavier mass is only rough, and the interpolation's noise can make it far too light.", "These masses can depend strongly on the U, and with the same U two codes differed by a quarter in one of our tests. Real carriers in such a crystal may hop as small polarons, which are left out.", "The remaining notes are on the crystal's structure and ground state.", "Nearly all the compounds of Fr from which the hull is built are copies of like elements' compounds, so a missing competing phase is likelier than usual.", "In our tests on five chlorides and bromides, the gap in r²SCAN with a U was up to 1.5 eV too narrow. We have tested no fluoride, whose gap may be several eV too narrow.", "r²SCAN+U can choose the wrong magnetic order, or give one to a crystal that really has none.", "With a U, an order of the d orbitals can distort a crystal far more than it really does."], "caution": "Some of these results are doubtful; see the notes after them.", "values": {"electron_mass_mₑ": "over 50", "electron_masses_by_direction_mₑ": {"along b": "over 50", "along c": "over 50", "along a": "over 50"}, "electron_density_of_states_mass_mₑ": 25, "effective_density_of_conduction_states_at_300_K_per_cm3": 3.1e+21, "distance_to_the_next_conduction_band_of_its_spin_eV": 0.24, "hole_mass_mₑ": 1.1, "hole_masses_by_direction_mₑ": {"along c": 0.8, "along b": 1.2, "along a": 1.3}, "hole_density_of_states_mass_mₑ": 1.4, "effective_density_of_valence_states_at_300_K_per_cm3": 4e+19, "distance_to_the_next_valence_band_of_its_spin_eV": 0.52}, "structure": {"cell": {"a": 6.512, "b": 6.545, "c": 9.281}, "sites": [["Fr", "4i", 0, 0, 0.2508], ["Tl", "2b", 0, 0.5, 0.5], ["Co", "2d", 0.5, 0, 0.5], ["F", "4j", 0.5, 0, 0.2891], ["F", "8n", 0.2051, 0.2894, 0]], "relaxed_in": "r²SCAN+U (U = 2.3 eV on Co)", "starting_structure": "a guess, made by putting other elements into another crystal's structure, with its cell estimated from like compounds, by learned potentials and a fit to DFT's volumes"}, "ground_state": {"method": "r²SCAN+U", "program": "dft", "energy_above_hull_meV_per_atom": 17, "magnetic_order": "antiferromagnetic"}, "notes_on_the_results": {"notes": ["Electrons: 96 mₑ along b, 210 along c and 420 along a, with a harmonic mean of 170. Their density-of-states mass, with all bands and valleys, is 24.7 mₑ. At the edge's own wavevector, the next band of its spin lies 0.25 eV higher. Among the states within 0.1 eV of the edge, that vertical distance falls to about 0.24 eV.", "The gap of these bands, 1.67 eV, is well under HSE06's, 2.83, but HSE06 can overstate the gaps of such compounds, so either may be the nearer.", "The magnetic cell is twice as large as the crystal's primitive cell. That folds the bands, so the next band can be the same one, brought from another wavevector.", "The remaining notes are on the crystal's structure and ground state.", "The crystal's structure is within 0.1 Å of space group Fm-3m.", "The crystal's relaxation began in space group Fm-3m with 10 atoms in the primitive cell, and didn't keep that symmetry."]}, "run_times": {"this_property": ["r²SCAN+U single point with band energies, 6 runs (20 atoms, 108 k-points, spin-polarised): from 18 s (bands at 1 k-point) to 5.5 min (bands at 267 k-points) on 16 vCPUs, summing to 13 min.", "BoltzTraP2, band interpolation and Boltzmann transport (20 atoms, 8 bands, 563 irreducible k-points): 5 s on 4 vCPUs (Intel Xeon).", "Together these used 3.4 vCPU-hours."]}}